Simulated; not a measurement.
{"formula": "Na3Ni(CO3)(PO4)", "space_group": "P2_1/m", "property": "band gap", "method": {"name": "HSE06, without phonons or spin–orbit coupling", "program": "dft", "known_error": "In our tests on 44 magnetic insulators of 3d metals, HSE06 missed the measured gap, mostly an edge of absorption, by 0.7 eV on average, and was usually too wide."}, "notes": ["Whether the gap is direct is judged in the zone of the magnetic cell, which is twice as large as the crystal's primitive cell and folds its bands.", "Excitations within a partly filled d shell can absorb light far below this gap.", "The remaining notes are on the crystal's structure and ground state.", "r²SCAN+U can choose the wrong magnetic order, or give one to a crystal that really has none."], "caution": "The crystal's structure or ground state is in some doubt; see the notes after the results.", "values": {"band_gap_eV": 5.63, "gap_type": "direct", "least_direct_gap_eV": 5.63, "sizes_of_the_largest_moments_within_atomic_spheres_μB": {"Ni": 1.73}}, "structure": {"cell": {"a": 5.097, "b": 6.578, "c": 8.819, "beta": 90.73}, "sites": [["Na", "2e", 0.232, 0.25, 0.0817], ["Na", "4f", 0.2509, 0.5049, 0.7315], ["Ni", "2e", 0.7803, 0.25, 0.6512], ["C", "2e", 0.7249, 0.25, 0.9368], ["P", "2e", 0.2918, 0.25, 0.4152], ["O", "2e", 0.1485, 0.25, 0.5667], ["O", "2e", 0.5176, 0.25, 0.8514], ["O", "2e", 0.5916, 0.25, 0.4474], ["O", "2e", 0.7088, 0.25, 0.0814], ["O", "2e", 0.9506, 0.25, 0.8719], ["O", "4f", 0.2199, 0.0631, 0.3168]], "relaxed_in": "r²SCAN+U (U = 2.4 eV on Ni)", "starting_structure": "a calculated one from the Materials Project"}, "ground_state": {"method": "r²SCAN+U", "program": "dft", "energy_above_hull_meV_per_atom": 0, "band_gap_eV": 4.31, "magnetic_order": "antiferromagnetic"}, "notes_on_the_results": {"notes": ["The remaining notes are on the crystal's structure and ground state.", "Learned potentials relaxed some other structures of this formula and put them higher, and DFT didn't calculate them, so one may still be lower."]}, "run_times": {"this_property": ["HSE06 single point with band energies (52 atoms, 12 k-points, bands at 4 k-points, spin-polarised): 86 s on 32 vCPUs (AMD EPYC)."]}}